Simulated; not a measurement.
{"what": "The passage of one Mo atom through monolayer 1T-TiS₂ with no defect.", "series": ["Metals through monolayer 1T-TiS₂ with no defect (the metal changes)", "Mo through openings in monolayer 1T-TiS₂ (the opening changes)", "Mo through sheets with no defect (the sheet changes)"], "method": "Plane-wave PAW DFT in our DFT code, with a smooth cutoff about 450 eV, Gaussian smearing of 0.05 eV, a dipole correction and a search for lower electronic states at each minimum and top. Structures, and every value that names no other method, are from r²SCAN+rVV10 on a shifted 2×2 k-mesh, at its own lattice constant. The values of HSE06+rVV10, rev-vdW-DF2, RPBE are single points at those structures, and not their own minima or saddles. HSE06's rVV10 has our DFT code's own fitted damping. RPBE has no dispersion. Each value under energies includes the change that r²SCAN+rVV10 gave on a shifted 4×4 k-mesh. The periodic cell is neutral, with one guest, and the sheet free-standing, with no substrate, metal film or field. Energies are static, with no zero-point or thermal terms, and with collinear spin and no spin–orbit coupling.", "search": "The learned potential PET-MAD-S 1.6 proposed the structures: it dropped the atom on up to ten spots of each face (or of one, where they're alike) and put it at 16 random places in the sheet, all within 2.3 Å of the cell's middle, and relaxed 5 ways through, of which 3 had their minima relaxed in DFT. The minima and tops given here were then relaxed in r²SCAN+rVV10, with every atom free and the cell fixed, the tops by a climbing elastic band. The atom was also dropped on any of the usual sites that those lacked in r²SCAN+rVV10 itself. The path is the lowest over all those hops, which may be joined through copies by symmetry. Hops that looked far lower than the highest weren't climbed. No path was tried on which the atom stays behind in place of one of the sheet's, so a lower route may exist. The landings and the path were chosen on the coarser k-mesh. In choosing the deepest minimum, one more within 0.15 eV of the lowest was also compared on the finer one.", "lab_check": "The barriers are unchecked, as we found no measured one for a metal's passage through a known opening. Against related measurements, mostly on supported sheets or bulk crystals, r²SCAN+rVV10 missed two of our marks. Taking a top under the free atom's energy plus 0.3 eV as passable, it gave 4 of 5 reported outcomes (3 of them inferred with DFT's help), but not the only one that was blocked, Au at bilayer silica. For K on graphene it gave a binding 46% (0.46 eV) stronger, and a height just over 7% lower, than those on graphite, against marks of 25% and 7%. It met our marks on 6 bond lengths in graphene's holes (1.2% off on average; 4 are EXAFS fits of N-doped carbon powders) and on adatoms' sites and magnetism (5 of 6 right, but not Co's site).", "known_errors": "The search can miss a lower path or minimum. A second one, with other random starts and twice the effort, moved 5 of 58 random cases' barriers by over 0.1 eV: one down by 0.4 eV (53%), and four up by 8 to 14%. Another learned potential led DFT to a barrier over 0.1 eV lower in 2 of 27 (by 4 to 5%), and to such a deeper minimum in 1 of 28 (by 7% of its binding). Cells about twice as large moved 10 barriers by 0.05 eV on average (1.5% of their mean, but 45% of the smallest), and their binding energies by up to 7%, though the cases that depend most on the k-mesh weren't among them. In 4 cases VASP, on the same structures, differed by up to 0.02 eV in the barrier (at most 8%) and up to 0.13 eV in the binding energy (29% of that one).", "definitions": "A minimum counts if the guest has pulled none of the sheet's atoms from its place, or else only where no other was found. A landing is the lowest such one that an atom dropped from that side relaxed into, which can lie within the sheet, or at which the proposed paths stopped at over 1.9 Å from the middle on that side, if the way from there has the same top. A barrier is the path's top over that landing, so it leaves out the energy to get away again afterwards. The binding energy is the free atom's and the empty sheet's, less that of the deepest minimum that counts, which needn't lie on the path. A height is over the sheet's middle plane, as that lies about the atom. The solid metal is bcc Mo.", "empty_sheet": {"cell": "Ti16S32", "unstrained_lattice_constant_A": 3.411, "faces_are_alike": true, "widest_straight_channel_radius_to_the_nuclei_A": 1.14, "cell_moment_muB": {"r²SCAN+rVV10": 0.0, "HSE06+rVV10": 0.0, "rev-vdW-DF2": 0.0, "RPBE": 0.0}, "work_function_of_the_upper_face_eV": 5.98}, "free_atom_moment_muB": {"r²SCAN+rVV10": 6.0, "HSE06+rVV10": 6.0, "rev-vdW-DF2": 6.0, "RPBE": 6.0}, "energies": {"barrier_from_above_eV": {"r²SCAN+rVV10": 1.28, "HSE06+rVV10": 1.33, "rev-vdW-DF2": 1.1, "RPBE": 1.1}, "binding_energy_eV": {"r²SCAN+rVV10": 4.56, "HSE06+rVV10": 4.38, "rev-vdW-DF2": 5.57, "RPBE": 4.54}, "top_over_the_free_atom_eV": {"r²SCAN+rVV10": -2.75, "HSE06+rVV10": -2.54, "rev-vdW-DF2": -3.91, "RPBE": -2.87}, "top_over_the_deepest_minimum_eV": {"r²SCAN+rVV10": 1.81, "HSE06+rVV10": 1.85, "rev-vdW-DF2": 1.67, "RPBE": 1.67}, "deepest_minimum_over_the_solid_metal_eV": {"r²SCAN+rVV10": 1.44}, "top_over_the_solid_metal_eV": {"r²SCAN+rVV10": 3.25}}, "agreement": {"barrier_from_above": "The 4 functionals span 0.23 eV (18% of r²SCAN+rVV10's value), and agree on the sign.", "binding_energy": "The 4 functionals span 1.19 eV (26% of r²SCAN+rVV10's value), and agree on the sign.", "top_over_the_free_atom": "The 4 functionals span 1.37 eV (50% of r²SCAN+rVV10's value), and agree on the sign."}, "rates": {"about": "log₁₀ of the passages a second of an atom at the upper landing, by Arrhenius's law with an assumed, and not calculated, attempt frequency of 10¹³ per second. It leaves out getting away on the far side, and the atom's leaving by easier ways.", "at_100_C": {"r²SCAN+rVV10": -4.3, "HSE06+rVV10": -5.0, "rev-vdW-DF2": -1.9, "RPBE": -1.9, "spread_in_decades": 3.1}, "at_400_C": {"r²SCAN+rVV10": 3.4, "HSE06+rVV10": 3.0, "rev-vdW-DF2": 4.8, "RPBE": 4.8, "spread_in_decades": 1.7}}, "landing_from_above": {"height_A": 2.12, "nearest_neighbours_A": {"S": [2.26, 2.26, 2.26], "Ti": [2.8, 2.8, 2.8]}, "guest_hirshfeld_moment_muB": 0.0, "guest_bader_charge_e": 0.85, "largest_move_of_a_sheet_atom_A": 0.24, "cell_moment_muB": {"r²SCAN+rVV10": 0.0, "HSE06+rVV10": 0.0, "rev-vdW-DF2": 0.0, "RPBE": 0.0}, "work_function_of_the_upper_face_eV": 5.39}, "deepest_minimum": {"height_A": -1.11, "nearest_neighbours_A": {"S": [2.32, 2.32, 2.38, 2.48, 2.69], "Ti": [2.53, 2.84, 2.84]}, "guest_hirshfeld_moment_muB": 0.0, "guest_bader_charge_e": 0.98, "sheet_bonds_opened": ["S–Ti from 2.42 to 3.92 Å", "S–Ti from 2.45 to 3.92 Å"], "largest_move_of_a_sheet_atom_A": 1.17, "cell_moment_muB": {"r²SCAN+rVV10": 0.0, "HSE06+rVV10": 0.0, "rev-vdW-DF2": 0.0, "RPBE": 0.0}, "work_function_of_the_upper_face_eV": 5.61}, "top_of_the_path": {"height_A": 0.33, "nearest_neighbours_A": {"S": [2.28, 2.44, 2.45, 2.47, 2.62], "Ti": [2.6, 2.62, 3.0, 3.03]}, "guest_hirshfeld_moment_muB": 0.76, "guest_bader_charge_e": 1.08, "sheet_bonds_opened": ["S–Ti from 2.42 to 3.86 Å", "S–Ti from 2.45 to 3.70 Å", "S–Ti from 2.42 to 3.86 Å", "S–Ti from 2.45 to 2.95 Å"], "largest_move_of_a_sheet_atom_A": 1.16, "cell_moment_muB": {"r²SCAN+rVV10": 0.02, "HSE06+rVV10": 0.0, "rev-vdW-DF2": 0.39, "RPBE": 0.04}, "work_function_of_the_upper_face_eV": 5.64, "energy_of_bending_the_sheet_alone_eV": 5.06}, "path": {"about": "From above to below, in r²SCAN+rVV10, without the finer mesh. Energies count from the landing from above, and the images' include the smearing's entropy.", "steps": [{"minimum_eV": 0.0, "height_A": 2.12, "nearest_neighbours_A": {"S": [2.26, 2.26, 2.26], "Ti": [2.8, 2.8, 2.8]}}, {"hop": "climbed", "top_eV": 0.67, "images_height_A": [2.12, 1.59, 1.23, 1.24, 1.23], "images_eV": [0.0, 0.66, 0.04, 0.06, 0.04], "images_cell_moment_muB": [0.0, 1.0, 1.1, 0.4, 1.1]}, {"minimum_eV": 0.05, "height_A": 1.23, "nearest_neighbours_A": {"S": [2.25, 2.25, 2.26, 2.41], "Ti": [2.76, 2.76, 2.77]}}, {"hop": "climbed", "top_eV": 1.29, "images_height_A": [1.23, 1.24, 1.17, 1.03, 0.71, 0.62, 0.33, 0.11, 0.0], "images_eV": [0.04, 0.12, 0.2, 0.73, 1.25, 1.11, 1.29, 1.2, 1.11], "images_cell_moment_muB": [1.1, 1.9, 0.0, 0.0, 0.0, 0.0, 0.0, 0.0, 0.0], "its_dips_relaxed": [{"minimum_eV": 1.11, "height_A": 0.63, "nearest_neighbours_A": {"S": [2.23, 2.38, 2.46, 2.48, 2.5], "Ti": [2.68, 2.69, 3.02, 3.11]}}]}, {"minimum_eV": 1.11, "height_A": 0.0, "nearest_neighbours_A": {"S": [2.42, 2.42, 2.56, 2.56, 2.67, 2.67], "Ti": [2.5, 2.51, 2.92, 2.92]}}, {"hop": "a copy of another by symmetry", "top_eV": 1.29, "images_height_A": [-0.0, -0.11, -0.33, -0.62, -0.71, -1.03, -1.17, -1.24, -1.23], "images_eV": [1.11, 1.2, 1.29, 1.11, 1.25, 0.73, 0.2, 0.12, 0.04], "images_cell_moment_muB": [0.0, 0.0, 0.0, 0.0, 0.0, 0.0, 0.0, 1.9, 1.1], "its_dips_relaxed": [{"minimum_eV": 1.11, "height_A": -0.63, "nearest_neighbours_A": {"S": [2.23, 2.38, 2.46, 2.48, 2.5], "Ti": [2.68, 2.69, 3.02, 3.11]}}]}, {"minimum_eV": 0.05, "height_A": -1.23, "nearest_neighbours_A": {"S": [2.25, 2.25, 2.26, 2.41], "Ti": [2.76, 2.76, 2.77]}}, {"hop": "climbed", "top_eV": 0.9, "images_height_A": [-1.23, -1.24, -1.16, -1.83, -1.95, -2.12], "images_eV": [0.04, 0.12, 0.32, 0.84, 0.9, 0.0], "images_cell_moment_muB": [1.1, 1.6, 0.0, 0.0, 0.0, 0.0]}, {"minimum_eV": 0.0, "height_A": -2.12, "nearest_neighbours_A": {"S": [2.26, 2.26, 2.26], "Ti": [2.8, 2.8, 2.8]}}], "higher_paths_tops_eV": [1.63, 1.71]}, "structures": {"about": "Cartesian positions in Å, from r²SCAN+rVV10, of the guest and of 24 of the sheet's atoms about its way.", "cell": [[13.645, 0.0, 0.0], [-6.822, 11.817, 0.0], [0.0, 0.0, 17.0]], "empty": ["Ti -0.84 1.50 0.00", "S 0.86 0.50 1.41", "S -0.86 -0.50 -1.41", "S -0.86 3.44 1.41", "S -2.55 2.47 -1.41", "Ti 0.84 -1.50 0.00", "S 2.55 -2.47 1.41", "S 0.86 -3.44 -1.41", "Ti 2.54 1.45 0.00", "S 4.26 0.49 1.41", "S 2.56 -0.49 -1.41", "Ti 0.87 4.46 0.00", "S 2.56 3.45 1.41", "S 0.85 2.45 -1.41", "Ti 4.28 -1.45 0.00", "S 4.27 2.47 -1.41", "S -4.27 -2.47 1.41", "Ti -4.28 1.45 0.00", "S -2.56 0.49 1.41", "S -4.26 -0.49 -1.41", "Ti -0.87 -4.46 0.00", "Ti -2.54 -1.45 0.00", "S -0.85 -2.45 1.41", "S -2.56 -3.45 -1.41"], "landing_from_above": ["Mo -0.85 -0.49 2.20", "Ti -0.85 1.40 0.13", "S 1.02 0.59 1.54", "S -0.85 -0.49 -1.38", "S -0.85 3.45 1.44", "S -2.52 2.44 -1.39", "Ti 0.79 -1.44 0.14", "S 2.56 -2.47 1.44", "S 0.86 -3.40 -1.38", "Ti 2.60 1.50 -0.14", "S 4.28 0.51 1.37", "S 2.52 -0.52 -1.39", "Ti 0.85 4.42 -0.02", "S 2.59 3.45 1.37", "S 0.81 2.44 -1.39", "Ti 4.25 -1.47 -0.01", "S 4.26 2.46 -1.48", "S -4.27 -2.47 1.44", "Ti -4.32 1.50 -0.14", "S -2.73 0.59 1.54", "S -4.22 -0.52 -1.39", "Ti -0.85 -4.49 -0.14", "Ti -2.49 -1.44 0.13", "S -0.85 -2.65 1.54", "S -2.56 -3.40 -1.39"], "deepest_minimum": ["Mo 0.85 -0.50 -1.00", "Ti -1.01 1.46 -0.14", "S 0.85 0.46 1.18", "S -1.33 -0.37 -1.77", "S -0.84 3.42 1.29", "S -2.68 2.53 -1.51", "Ti 0.85 -1.93 1.09", "S 2.94 -2.56 1.75", "S 0.85 -2.98 -0.98", "Ti 2.71 1.46 -0.13", "S 4.28 0.49 1.38", "S 3.04 -0.37 -1.77", "Ti 0.85 4.46 -0.14", "S 2.55 3.42 1.29", "S 0.85 2.14 -1.55", "Ti 4.24 -1.43 -0.01", "S 4.39 2.53 -1.50", "S -4.33 -2.51 1.34", "Ti -4.34 1.49 0.00", "S -2.57 0.49 1.38", "S -4.31 -0.45 -1.40", "Ti -1.00 -4.47 0.13", "Ti -2.53 -1.43 -0.01", "S -1.24 -2.56 1.75", "S -2.51 -3.47 -1.40"], "top_of_the_path": ["Mo 0.04 -0.13 0.46", "Ti -1.24 1.87 -0.64", "S 1.06 0.82 2.27", "S -1.01 -0.30 -1.77", "S -0.97 3.42 1.14", "S -2.92 2.68 -1.86", "Ti 1.18 -2.46 0.57", "S 2.98 -2.84 1.85", "S 0.95 -3.52 -1.43", "Ti 2.58 1.47 0.61", "S 4.43 0.43 1.73", "S 2.16 -0.65 -0.66", "Ti 0.84 4.47 -0.05", "S 2.53 3.66 1.59", "S 1.01 2.29 -1.16", "Ti 4.34 -1.57 0.30", "S 4.16 2.35 -1.15", "S -4.19 -2.40 1.22", "Ti -4.42 1.53 -0.17", "S -2.40 0.62 1.06", "S -4.42 -0.41 -1.60", "Ti -0.92 -4.61 -0.28", "Ti -2.59 -1.35 -0.41", "S -0.95 -2.16 1.36", "S -2.53 -3.45 -1.59"]}, "run_times": ["relaxation with r²SCAN+rVV10 in our DFT code (3 atoms): 6 s on 8 vCPUs (AMD EPYC).", "starting structures, relaxed by the learned potential PET-MAD-S 1.6 (48 atoms): 31 s on 4 vCPUs (AMD EPYC).", "r²SCAN+rVV10 relaxations in our DFT code, with searches for lower electronic states, 20 runs (48 to 49 atoms): 81 to 535 s each on 16 vCPUs (AMD EPYC, Intel Xeon).", "a search for resting places and paths, by the learned potential PET-MAD-S 1.6 (49 atoms): 793 s on 8 vCPUs (Intel Xeon).", "r²SCAN+rVV10 climbing elastic band in our DFT code, with a search for lower electronic states at its top, 13 runs (49 atoms): 770 to 2,797 s each on 16 vCPUs (AMD EPYC).", "single points in our DFT code, with searches for lower electronic states, by r²SCAN+rVV10, rev-vdW-DF2, RPBE, 6 runs (1 to 49 atoms): 29 to 938 s each on 16 vCPUs (AMD EPYC).", "HSE06+rVV10 single point in our DFT code, started from r²SCAN+rVV10's, with searches for lower electronic states, 5 runs (1 to 49 atoms): 16 to 67 s each on one H200.", "single points in our DFT code, with searches for lower electronic states, by r²SCAN+rVV10 (48 atoms): 199 s on 16 vCPUs (AMD EPYC).", "r²SCAN+rVV10 relaxation of the solid metal in our DFT code (1 atoms): 9 s on 8 vCPUs (AMD EPYC)."]}